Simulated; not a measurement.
{"material": "amorphous Ti₈₃Si₁₇ oxide", "family": "optical oxide films and glasses", "design": {"base": "Ti", "second": "Si", "second_percent": 17, "third": null, "third_percent": 0, "fourth": null, "fourth_percent": 0}, "nominal_atomic_percent": {"O": 66.67, "Si": 5.67, "Ti": 27.67}, "method": "One cell of this glass, which learned potentials quenched from the melt and DFT then relaxed. One cell's values scatter about the glass's. Springs kept the hot anions from pairing. So fast a quench leaves more disorder than a real glass has, and the composition may really crystallise or unmix. VASP then calculated the cells in r²SCAN+rVV10 at one k-point, without spin. A cell counts as relaxed if no force is over 0.15 eV/Å. A learned potential proposes how the ions follow a strain or a field, and directions in which it slides are pinned. That can leave one cell's modulus a fifth too high. The moduli are Voigt's averages, an upper bound. Neighbours are counted within 1.32 times the cation's usual distance to its three nearest anions, and their means are over the cations. The mean bond length averages each kind of bond's median. The formation energy is from the elements' crystals and molecules, whose runs had their own cutoff and k-meshes, with no correction. The electrons' responses are plain r²SCAN's. The spectrum is of independent electrons on a finer mesh, with the empty bands raised by HSE06's shift. Tauc's line is fitted where α is 30,000 to 200,000 per cm, and no gap is given where it ends well below the cells' lowest transitions. The index is at 633 nm, from ε∞ in a finite field, with that spectrum's dispersion.", "check_against_measurements": {"summary": "Against measurements on dense films and bulk glasses of oxides and oxynitrides, this method's mean error, and its root-mean-square error in a change, were: density 1% low and 5% (45 cases); Young's modulus 18% low and 21% (29 cases); index 1% high and 3% (34 cases); dielectric constant κ 3% low and 37% (76 cases); Tauc gap 13% low and 23% (31 cases, and 1 with no value). Over amorphous materials of all sorts, they were 1% high and 2% for 50 bond lengths, and 1% high and 13% for 53 coordination numbers. No formation energy or thermal conductivity was compared.", "properties": {"density": {"bar": "met", "least_change_taken_as_resolved": "12%"}, "Young's modulus": {"bar": "missed, with an error in a change of 21% (23% among films), against a bar of 11% and 64% for predicting no change", "least_change_taken_as_resolved": "26%"}, "refractive index": {"bar": "missed, with an error in a change of 4.1% among films, against a bar of 3.5% and 19% for predicting no change", "least_change_taken_as_resolved": "7%"}, "dielectric constant κ": {"bar": "missed, with an error in a change of 37% (45% among films), against a bar of 15% and 90% for predicting no change", "least_change_taken_as_resolved": "57%"}, "Tauc gap": {"bar": "missed, with an error in a change of 23%, against a bar of 9% and 39% for predicting no change", "least_change_taken_as_resolved": "26%"}, "mean bond length": {"bar": "missed, with an error in a change of 2.7% among films, against a bar of 2% and 22% for predicting no change", "least_change_taken_as_resolved": "4%"}, "mean coordination number": {"bar": "missed, with an error in a change of 13% (15% among films), against a bar of 10% and 69% for predicting no change", "least_change_taken_as_resolved": "17%"}}}, "atoms_in_the_cell": {"O": 68, "Si": 6, "Ti": 28}, "density_g_per_cm3": 3.569, "youngs_modulus_gpa": 118.881, "mean_coordination": 5.324, "mean_bond_length_angstrom": 1.903, "formation_energy_ev_per_atom": -3.221, "static_dielectric_constant": 21.057, "refractive_index": 2.24, "tauc_gap_ev": 4.108, "bulk_modulus_gpa": 95.394, "shear_modulus_gpa": 45.996, "electronic_dielectric_constant": 4.741, "hse06_gap_between_levels_at_gamma_ev": 4.203, "failures": [], "structure_from_the_learned_potential": {"cubic_cell_side_angstrom": 10.629, "positions_angstrom": {"O": [[3.203, 3.372, 4.531], [5.93, 6.731, 3.918], [1.125, 4.781, 0.281], [6.844, 10.399, 9.241], [1.561, 0.572, 3.36], [1.666, 1.539, 10.18], [4.461, 10.118, 7.752], [0.955, 6.245, 4.478], [8.067, 2.217, 1.719], [1.391, 6.782, 1.998], [3.118, 4.802, 6.774], [8.306, 8.219, 9.999], [0.352, 4.242, 6.073], [3.076, 3.224, 1.926], [9.408, 7.485, 3.728], [6.522, 5.694, 1.398], [5.663, 9.032, 5.49], [2.799, 0.183, 5.676], [0.031, 9.108, 2.108], [0.978, 6.64, 7.112], [2.607, 6.555, 8.956], [3.746, 8.019, 2.497], [7.886, 3.849, 3.462], [9.877, 2.304, 4.691], [0.764, 2.546, 8.002], [3.061, 3.577, 9.732], [4.682, 9.543, 10.521], [2.273, 8.949, 9.62], [4.111, 10.48, 3.487], [6.695, 6.149, 6.419], [7.837, 9.734, 3.805], [8.237, 9.783, 1.121], [10.426, 9.41, 8.042], [0.405, 2.303, 1.636], [10.202, 4.508, 2.793], [8.121, 4.327, 0.217], [5.606, 3.106, 0.781], [3.633, 2.345, 7.036], [2.054, 8.798, 4.134], [6.128, 7.399, 10.041], [9.772, 0.969, 7.181], [8.109, 9.622, 6.543], [10.387, 9.71, 5.33], [0.054, 10.251, 10.548], [6.565, 2.519, 8.918], [9.395, 1.673, 9.784], [9.325, 6.226, 6.115], [8.088, 3.597, 6.013], [4.633, 7.117, 7.55], [4.282, 1.424, 9.414], [6.014, 0.239, 1.553], [2.737, 10.436, 1.197], [8.101, 5.959, 8.803], [2.118, 0.354, 8.179], [5.322, 4.938, 9.19], [9.215, 6.78, 1.172], [5.481, 3.618, 3.201], [6.004, 8.389, 1.748], [0.376, 7.422, 10.082], [9.647, 0.597, 2.767], [2.39, 8.608, 7.055], [5.424, 3.761, 5.815], [6.925, 1.331, 4.104], [9.075, 3.752, 8.111], [3.704, 5.541, 3.014], [3.775, 6.358, 0.492], [3.617, 6.929, 5.229], [6.372, 1.087, 6.548]], "Si": [[2.646, 10.32, 4.157], [9.649, 10.029, 6.72], [3.869, 3.932, 3.158], [3.001, 10.099, 7.088], [0.248, 5.844, 5.893], [3.841, 3.574, 6.012]], "Ti": [[5.483, 7.236, 5.611], [7.605, 0.502, 2.368], [7.77, 6.351, 10.485], [2.503, 7.132, 3.618], [1.126, 8.094, 8.527], [2.975, 6.602, 6.969], [6.869, 10.341, 5.391], [2.469, 2.326, 8.459], [3.17, 10.459, 10.052], [9.894, 2.855, 6.445], [6.763, 3.057, 4.781], [4.986, 3.22, 9.807], [10.284, 6.29, 2.646], [4.626, 6.545, 9.411], [5.231, 6.777, 2.281], [9.631, 9.271, 3.713], [4.496, 9.686, 1.877], [9.733, 8.684, 0.435], [5.755, 0.756, 8.235], [0.107, 0.81, 9.008], [6.719, 9.235, 0.035], [8.264, 3.06, 9.523], [0.668, 0.368, 1.799], [1.808, 3.154, 0.668], [1.928, 6.379, 0.177], [9.588, 2.761, 2.96], [6.939, 3.889, 1.815], [8.099, 5.316, 7.059]]}}, "structure_relaxed_by_dft": {"cubic_cell_side_angstrom": 10.651, "positions_angstrom": {"O": [[3.221, 3.396, 4.549], [5.942, 6.758, 3.911], [1.138, 4.794, 0.309], [6.877, 10.407, 9.284], [1.548, 0.562, 3.394], [1.655, 1.554, 10.177], [4.436, 10.123, 7.826], [0.959, 6.267, 4.489], [8.082, 2.229, 1.739], [1.395, 6.805, 2.009], [3.149, 4.818, 6.797], [8.349, 8.208, 10.041], [0.359, 4.259, 6.085], [3.077, 3.23, 1.936], [9.433, 7.505, 3.722], [6.536, 5.713, 1.37], [5.662, 9.055, 5.508], [2.823, 0.171, 5.699], [0.039, 9.134, 2.118], [0.99, 6.642, 7.129], [2.612, 6.576, 8.984], [3.761, 8.05, 2.509], [7.902, 3.914, 3.435], [9.894, 2.327, 4.69], [0.74, 2.568, 8.014], [3.058, 3.591, 9.757], [4.693, 9.592, 10.558], [2.283, 8.982, 9.621], [4.106, 10.502, 3.493], [6.693, 6.14, 6.421], [7.849, 9.764, 3.812], [8.257, 9.796, 1.128], [10.447, 9.416, 8.065], [0.418, 2.282, 1.636], [10.251, 4.509, 2.797], [8.146, 4.317, 0.214], [5.604, 3.117, 0.773], [3.634, 2.35, 7.062], [2.064, 8.806, 4.158], [6.155, 7.421, 10.035], [9.811, 0.958, 7.19], [8.134, 9.643, 6.543], [10.421, 9.714, 5.341], [0.053, 10.271, 10.571], [6.56, 2.512, 8.93], [9.4, 1.682, 9.786], [9.345, 6.245, 6.133], [8.125, 3.623, 5.996], [4.637, 7.152, 7.567], [4.274, 1.433, 9.441], [6.026, 0.248, 1.604], [2.722, 10.479, 1.202], [8.103, 5.932, 8.814], [2.097, 0.373, 8.187], [5.321, 4.954, 9.217], [9.252, 6.761, 1.166], [5.494, 3.64, 3.198], [6.006, 8.41, 1.725], [0.41, 7.459, 10.132], [9.661, 0.597, 2.77], [2.379, 8.623, 7.077], [5.453, 3.745, 5.834], [6.983, 1.361, 4.159], [9.074, 3.742, 8.098], [3.711, 5.56, 3.004], [3.797, 6.429, 0.49], [3.635, 6.94, 5.238], [6.347, 1.021, 6.611]], "Si": [[2.649, 10.332, 4.18], [9.681, 10.037, 6.734], [3.876, 3.947, 3.165], [2.992, 10.119, 7.122], [0.246, 5.861, 5.901], [3.865, 3.58, 6.034]], "Ti": [[5.502, 7.252, 5.607], [7.632, 0.503, 2.38], [7.8, 6.345, 10.503], [2.51, 7.145, 3.619], [1.133, 8.085, 8.538], [2.991, 6.62, 6.975], [6.876, 10.369, 5.415], [2.448, 2.356, 8.468], [3.168, 10.481, 10.068], [9.934, 2.865, 6.462], [6.795, 3.11, 4.747], [4.985, 3.224, 9.82], [10.31, 6.294, 2.643], [4.644, 6.574, 9.422], [5.238, 6.804, 2.266], [9.638, 9.289, 3.731], [4.5, 9.729, 1.877], [9.77, 8.71, 0.452], [5.754, 0.729, 8.296], [0.103, 0.799, 9.029], [6.746, 9.227, 0.039], [8.262, 3.059, 9.52], [0.686, 0.351, 1.82], [1.811, 3.16, 0.668], [1.949, 6.4, 0.188], [9.622, 2.762, 2.956], [6.953, 3.902, 1.794], [8.109, 5.313, 7.056]]}}, "run_times": ["melt and quench on the learned potential PET-MAD-S 1.6 (with VASP's single points, to correct its pressure), 6 runs (99 to 102 atoms): 6,396 to 9,887 s each on 4 vCPUs (AMD EPYC).", "r²SCAN+rVV10 relaxation in VASP, 6 runs (99 to 102 atoms): 809 to 4,167 s each on 16 vCPUs (AMD EPYC, Intel Xeon).", "r²SCAN response to a field in VASP, 4 runs (99 to 102 atoms): 723 to 3,386 s each on 16 vCPUs (AMD EPYC, Intel Xeon).", "r²SCAN+rVV10 force constants in VASP, 4 runs (99 to 102 atoms): 733 to 1,431 s each on 16 vCPUs (AMD EPYC).", "r²SCAN+rVV10 elastic constants in VASP, 6 runs (99 to 102 atoms): 1,679 to 3,418 s each on 16 vCPUs (AMD EPYC).", "HSE06 levels in VASP, 4 runs (99 to 102 atoms): 245 to 322 s each on 16 vCPUs (AMD EPYC, Intel Xeon).", "r²SCAN optical spectrum in VASP, 4 runs (99 to 102 atoms): 316 to 838 s each on 16 vCPUs (AMD EPYC, Intel Xeon).", "r²SCAN response to a field in VASP (again, by damped steps, as the Born charges had missed their sum rule) (102 atoms): 7,454 s on 16 vCPUs (AMD EPYC)."]}